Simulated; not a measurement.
{"formula": "Pr(SO4)(OH)", "space_group": "P2_1/c", "property": "refractive index and optical absorption", "method": {"name": "r²SCAN by independent particles, moved to HSE06's gap, without excitons, local fields, phonons or spin–orbit coupling", "program": "our DFT code"}, "notes": ["The 4f electrons of Pr are held in the core, so every transition from or to them is missing, and the real crystal can absorb light below these onsets.", "The onsets share the error of HSE06's gap. In our tests on 19 crystals other than halides to which it gave over 6 eV, HSE06 missed the measured gap, mostly an edge of absorption, by 0.65 eV on average, and was usually too narrow.", "The remaining notes are on the crystal's structure and ground state.", "Pr is calculated as trivalent, with its 4f electrons held in the core, so their moment and levels are left out. Its PAW file is pslibrary's, regenerated with an added f projector that was set by agreement with VASP.", "Pr's filled 4f level can really lie above the anions' bands, and narrow the gap greatly.", "The gap in r²SCAN is usually too narrow, unless a real 4f level lies inside it."], "values": {"refractive_index_at_long_wavelengths": 1.73, "electronic_permittivity": 2.98, "refractive_index_at_589_nm": 1.74, "refractive_index_at_589_nm_by_polarisation": {"at 20° from c": 1.73, "along b": 1.75, "at 41° from a": 1.75}, "birefringence_at_long_wavelengths": 0.017, "birefringence_at_589_nm": 0.018, "abbe_number": 67, "onset_of_direct_absorption_at_1_per_μm_eV": 7.6, "onset_above_band_gap_eV": 0.27, "onset_of_direct_absorption_at_10_per_μm_eV": 7.79, "direct_absorption_at_589_nm_per_μm": 0, "efficiency_of_an_ideal_solar_cell_0.5_μm_thick_by_direct_absorption_percent": 0.0}, "structure": {"cell": {"a": 4.52, "b": 12.578, "c": 7.092, "beta": 111.38}, "sites": [["Pr", "4e", 0.1636, 0.0653, 0.3017], ["H", "4e", 0.2096, 0.6542, -0.028], ["S", "4e", 0.4031, 0.1448, 0.8857], ["O", "4e", 0.198, 0.0688, 0.9482], ["O", "4e", 0.2254, 0.2438, 0.816], ["O", "4e", 0.2368, 0.586, 0.0402], ["O", "4e", 0.3055, 0.6653, 0.441], ["O", "4e", 0.4696, 0.0953, 0.7163]], "relaxed_in": "r²SCAN", "starting_structure": "a measured one from the Crystallography Open Database"}, "ground_state": {"method": "r²SCAN", "program": "our DFT code", "energy_above_hull_meV_per_atom": 0, "magnetic_order_without_4f_moments": "none"}, "notes_on_the_results": {"notes": ["Every transition is moved up by 1.19 eV, which makes the least direct gap 7.55 eV, as in HSE06. The band gap in HSE06 is 7.33 eV, and without phonons nothing is absorbed between the two.", "The transition across r²SCAN's least direct gap, at Γ, is forbidden or nearly so: its Kane energy 2|p|²/m is under 0.01 eV. The first transition at that point whose mean Kane energy is 1 eV or more lies 1.12 eV higher.", "Some polarisation reaches 1 per μm at 7.58 eV, and at 7.72 eV all of them do, a spread of 0.14 eV. The first polarisation lies along b and the last at 16° from c, 90° apart.", "Up to 15 eV, the mean ε₂, smoothed by 0.1 eV, has peaks of 3.8 at 9.3 eV, 3.9 at 10.5 eV and 3.7 at 12.1 eV."], "on_the_method": {"known_error": "We have no test with 4f electrons held in the core, and in our tests on 54 other crystals with direct gaps over 1.2 eV, it missed the refractive index measured below the gap by 3% on average."}}, "run_times": {"this_property": ["Our DFT code, HSE06 single point with band energies (32 atoms, 12 k-points, bands at 6 k-points): 3.3 min on 16 vCPUs (AMD EPYC).", "Our DFT code, r²SCAN single point with independent-particle optics, 2 runs (32 atoms, 48 k-points): 14 s (1 k-point for the optics, 81 empty bands) and 2.8 min (111 empty bands, k·p interpolation between the k-points) on 16 vCPUs (AMD EPYC).", "Together these used 1.7 vCPU-hours."]}}